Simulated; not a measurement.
{"formula": "Ti0.5V3.5O7", "space_group": "P1", "property": "random alloy", "of": {"alloy": "(Ti1-xVx)4O7", "x": 0.875}, "method": {"name": "r²SCAN+U (U = 1 eV on V and 1.4 eV on Ti) on a special quasirandom cell of 44 atoms, at 0 K and without the entropy of mixing; the gap is HSE06's without spin–orbit coupling, from that cell's highest filled level to its lowest empty one", "program": "The DFT code, and icet 4.0 for the arrangement", "known_error": "In our tests on seven magnetic oxides of Ti or V, HSE06's gap was 0.9 to 2.2 eV wider than the measured one."}, "notes": ["The gap is that of one small arrangement, whose outermost levels may lie on a few atoms, so it can differ in a larger cell.", "In our tests two codes' mixing energies differed by up to 1.3 meV per atom, which here would be 0.03 eV in the interaction parameter.", "HSE06 can hold up the moments of an open d shell, and open a false gap in a compound that is really a metal, or make a real gap far too wide.", "r²SCAN+U can choose the wrong magnetic order for an end member, or give one to a crystal that really has none.", "The cell holds only 2 Ti atoms, so it is a rough stand-in for a random alloy.", "In so small a cell the nearest of the shared sites are filled in an ordered way, and not at random.", "Ti could take 8 kinds of site, and which it prefers wasn't sought.", "The formation energy is relative to V's fitted energy, Ti's fitted energy and O₂'s fitted energy.", "The TiO₂ on the hull lies 8 meV per atom below its usual form, which is in space group P4_2/mnm (COD 9001681)."], "caution": "Some of these results are doubtful; see the notes after them.", "structure": {"cell": {"a": 5.554, "b": 6.875, "c": 6.971, "alpha": 63.97, "beta": 71.49, "gamma": 76.24}, "sites": [[{"Ti": 0.125, "V": 0.875}, "1a", 0, 0, 0], [{"Ti": 0.125, "V": 0.875}, "1a", -0.0112, 0.9975, 0.5104], [{"Ti": 0.125, "V": 0.875}, "1a", 0.0773, 0.5272, 0.3372], [{"Ti": 0.125, "V": 0.875}, "1a", 0.0853, 0.5283, 0.8349], [{"Ti": 0.125, "V": 0.875}, "1a", 0.4602, 0.7379, 0.3414], [{"Ti": 0.125, "V": 0.875}, "1a", 0.4638, 0.7266, 0.8479], [{"Ti": 0.125, "V": 0.875}, "1a", 0.552, 0.2489, 0.6831], [{"Ti": 0.125, "V": 0.875}, "1a", 0.5489, 0.2663, 0.1838], ["O", "1a", 0.0714, 0.6813, 0.0232], ["O", "1a", 0.1099, 0.8523, 0.2896], ["O", "1a", 0.1846, 0.2499, 0.3329], ["O", "1a", 0.2463, 0.4604, 0.5722], ["O", "1a", 0.3063, 0.7998, 0.606], ["O", "1a", 0.3597, 0.0232, 0.8452], ["O", "1a", 0.4433, 0.4031, 0.8878], ["O", "1a", 0.475, 0.5803, 0.1602], ["O", "1a", 0.6301, 0.961, 0.1857], ["O", "1a", 0.6672, 0.1675, 0.4371], ["O", "1a", 0.7424, 0.5278, 0.4543], ["O", "1a", 0.8187, 0.7343, 0.7221], ["O", "1a", 0.867, 0.1039, 0.7497], ["O", "1a", 0.9165, 0.2976, 0.0019]], "relaxed_in": "r²SCAN+U", "starting_structure": "one between the relaxed Ti4O7 and V4O7, both begun in the structure of Ti4O7, which is a measured one from the Crystallography Open Database"}, "values": {"band_gap_eV": 1.5, "mixing_energy_meV_per_atom": -18.4, "interaction_parameter_eV_per_shared_site": -0.462, "formation_energy_eV_per_atom": -2.615, "net_spin_moment_μB_per_atom": 0.5, "mean_sizes_of_spin_moments_in_atomic_spheres_μB": {"V": 1.22, "Ti": 0.06}, "density_g_per_cm3": 4.63, "volume_Å3_per_atom": 10.24, "volume_above_vegards_law_percent": -0.1}, "ground_state": {"method": "r²SCAN+U", "program": "dft", "energy_above_hull_meV_per_atom": 4}, "notes_on_the_results": {"notes": ["Among measured and predicted phases the hull is of V3O5 (P-1), V5O9 (P-1) and TiO2 (I4_1/amd), and lies 22 meV per atom below the end members in this structure, from which the mixing energy is taken.", "The cell's spins were started in the ferromagnetic order that was found for V4O7, with its ions' orbitals filled as in the end members. Another cell, which was started in Ti4O7's order, gave a mixing energy of −9.3 meV per atom, at x = 0.875. No other start was tried, so a lower state may exist, and a real alloy's spins may be disordered. The mixing energy is taken from each end member's own lowest state, which for Ti4O7 is antiferromagnetic.", "A U can give moments to a compound with one d electron that really has none, as it does the metal SrVO₃, and VO₂, whose ions really pair. An end member here has similarly small moments, so the alloy's values may share that doubt.", "The structure is the supercell's average, in Ti4O7's symmetry, and the atoms lie up to 0.05 Å from its sites. A learned potential took the relaxation's first steps, and DFT finished it."]}, "run_times": {"this_property": ["The learned potential PET-MAD, first guess at the structure, which DFT may not use (22 atoms): 12 s on 4 vCPUs (AMD EPYC).", "r²SCAN+U single point, 54 runs: from 8 s (22 atoms, 36 k-points, spin-polarised) to 2.7 min (88 atoms, 25 k-points, spin-polarised, light settings) on 16 vCPUs, summing to 48 min.", "r²SCAN+U search for the lowest filling of the orbitals, 2 runs (22 atoms, 12 k-points, spin-polarised, light settings): 52 s to 2.9 min each on 4 vCPUs (AMD EPYC).", "r²SCAN+U search for the lowest filling of the orbitals, 3 runs (44 atoms, 8 k-points, spin-polarised, light settings): 28 s to 2.4 min each on 16 vCPUs, summing to 3.4 min.", "r²SCAN+U relaxation, 7 runs: from 30 s (22 atoms, 80 k-points, spin-polarised, 2 steps) to 2.7 min (22 atoms, 175 k-points, spin-polarised, 12 steps) on 16 vCPUs, summing to 11 min.", "r²SCAN+U single point with band energies, 2 runs (44 atoms, 96 k-points, spin-polarised): 2.9 min (bands at 61 k-points) and 4.7 min (bands at 189 k-points) on 16 vCPUs (AMD EPYC).", "The learned potential PET-OMat, first guess at the structure, which DFT may not use (44 atoms): 14 s on 4 vCPUs (Intel Xeon).", "r²SCAN+U single point, 61 runs: from 11 s (44 atoms, 12 k-points, spin-polarised, light settings) to 4.3 min (44 atoms, 96 k-points, spin-polarised) on 16 vCPUs, summing to 88 min.", "r²SCAN+U relaxation, 15 runs (spin-polarised): from 2.1 min (44 atoms, 45 k-points, 3 steps) to 16 min (88 atoms, 24 k-points, 10 steps) on 16 vCPUs (Intel Xeon), summing to 94 min.", "r²SCAN+U single point with band energies, 4 runs (spin-polarised): from 83 s (22 atoms, 175 k-points, bands at 53 k-points) to 9.2 min (44 atoms, 96 k-points, bands at 192 k-points) on 16 vCPUs (Intel Xeon), summing to 18 min.", "The learned potential PET-OMat, relaxations of the shaken end members, with the choice of their supercell (44 atoms): 49 s on 4 vCPUs (AMD EPYC).", "icet and the learned potential PET-OMat, search for a special quasirandom structure, and its relaxation to start DFT from (44 atoms): 64 s on 4 vCPUs (AMD EPYC).", "r²SCAN+U relaxation, unconverged, 4 runs (44 atoms, 45 k-points, spin-polarised): from 3.3 min to 8.7 min (both of those: 6 steps) on 16 vCPUs, summing to 24 min.", "HSE06 single point with band energies (44 atoms, 18 k-points, bands at 4 k-points, spin-polarised): 3.1 min on 32 vCPUs (Intel Xeon).", "Together these used 80 vCPU-hours.", "Its runs, timed or not, include those on its pure end members."]}}